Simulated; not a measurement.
{"formula": "Pb2O(SO4)", "space_group": "C2/m", "property": "electronic permittivity and Born charges", "method": {"name": "HSE06 perturbation theory, with the ions held, on the structure from r²SCAN", "program": "dft", "known_error": "In our tests of HSE06 on 19 crystals without moments, the electronic permittivity was typically 2% from the measured one, and at worst 35% too low."}, "notes": ["The indices and the reflectance, at normal incidence, hold well below the gap and above the vibrations, and the polarisability is by Clausius and Mossotti's relation. A single permittivity is a mean over directions, and the single index and the reflectance follow from the mean electronic permittivity. The principal indices are listed lowest first, and the birefringence is their spread.", "Tensors have x along a and y in the plane of a and b, and a Born tensor is that of the atom at its site's listed position, with a row for each direction of the field. An element's sites are numbered in the structure's order.", "The structure's stability wasn't tested in HSE06.", "The values leave out spin–orbit coupling.", "The remaining notes are on the crystal's structure and ground state.", "The gap in r²SCAN is typically 20 to 30% too narrow, by our tests.", "With spin–orbit coupling a gap in r²SCAN is usually too narrow, so it needn't be nearer the real one than the gap without."], "structure": {"cell": {"a": 13.809, "b": 5.704, "c": 7.077, "beta": 115.48}, "sites": [["Pb", "4i", 0.0265, 0, 0.2723], ["Pb", "4i", 0.3538, 0, 0.8957], ["S", "4i", 0.3315, 0, 0.3418], ["O", "4g", 0, 0.2471, 0], ["O", "4i", 0.2146, 0, 0.2871], ["O", "4i", 0.3946, 0, 0.5722], ["O", "8j", 0.1429, 0.2882, 0.7504]], "relaxed_in": "r²SCAN", "starting_structure": "a measured one from the Crystallography Open Database"}, "values": {"electronic_permittivity": 3.66, "refractive_index": 1.91, "principal_refractive_indices": [1.863, 1.911, 1.963], "birefringence": 0.1, "reflectance_below_the_gap": 0.098, "electronic_polarisability_Å3_per_formula_unit": 14.1, "electronic_permittivity_tensor": [[3.58, 0, -0.17], [0, 3.65, 0], [-0.17, 0, 3.74]], "born_charges_e": [{"site": "Pb1", "mean": 3.1, "tensor": [[2.73, 0, -0.46], [0, 3.4, 0], [-0.51, 0, 3.17]]}, {"site": "Pb2", "mean": 3.05, "tensor": [[3.33, 0, -0.04], [0, 3.08, 0], [-0.07, 0, 2.74]]}, {"site": "S", "mean": 4.14, "tensor": [[4.13, 0, -0.23], [0, 3.53, 0], [0.33, 0, 4.76]]}, {"site": "O1", "mean": -2.57, "tensor": [[-2.05, 0, -0.02], [0, -3.14, 0], [-0.05, 0, -2.53]]}, {"site": "O2", "mean": -1.98, "tensor": [[-3.34, 0, -0.5], [0, -1.38, 0], [-0.6, 0, -1.22]]}, {"site": "O3", "mean": -1.94, "tensor": [[-1.13, 0, 0.18], [0, -1.29, 0], [0.14, 0, -3.4]]}, {"site": "O4", "mean": -1.9, "tensor": [[-1.84, -0.61, 0.53], [-0.48, -2.1, 0.25], [0.38, 0.39, -1.76]]}]}, "measured": ["Measured: refractive index 1.928 (visible-light mineral optics).", "Measured: refractive index 2.007 (lanarkite, at 589 nm)."], "ground_state": {"method": "r²SCAN", "program": "dft", "energy_above_hull_meV_per_atom": 0, "magnetic_order": "none"}, "run_times": {"this_property": ["HSE06 single point (16 atoms, 12 k-points): 11 s on 16 vCPUs (AMD EPYC).", "HSE06 DFPT permittivity and Born charges with their ground state (16 atoms, 12 k-points, further k-points of its own for the field's response): 56 s on 16 vCPUs (AMD EPYC).", "Together these used 18 vCPU-minutes."]}}